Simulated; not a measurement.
{"formula": "Bi2InO6", "space_group": "P321", "property": "Bader charges", "method": {"name": "r²SCAN, with Bader's analysis of the density", "program": "our DFT code", "known_error": "In our tests on over 100 crystals, our DFT code's and VASP's mean charges of an element differed by 0.01 e in the median, and by about 0.3 e at most, in perchlorates, where our DFT code's match a calculation with all the electrons."}, "notes": ["Sites are numbered by element in the order of the structure's list, and are given only where an element's atoms differ by 0.05 e or more.", "A Bader charge is not an oxidation state: in a salt it's usually smaller, and in an alloy it also counts how the atoms share the space.", "Our own script averages the atoms' charges, and gives any maximum of the density on a bond between two like atoms of a non-metal or metalloid to those atoms.", "Electrons between the atoms, as in an electride, count as an atom's unless the density has a maximum there.", "The values leave out spin–orbit coupling."], "caution": "The crystal's structure or ground state is in some doubt; see the notes after the results.", "values": {"mean_charges_e": {"Bi": 2.45, "In": 1.99, "O": -1.15}, "charges_of_unlike_sites_e": {"Bi1": 2.35, "Bi2": 2.55}, "mean_basin_volumes_Å3": {"Bi": 14.2, "In": 11.5, "O": 14.0}}, "structure": {"cell": {"a": 9.392, "c": 4.856}, "sites": [["Bi", "3e", 0.362, 0, 0], ["Bi", "3f", 0.6967, 0, 0.5], ["In", "1a", 0, 0, 0], ["In", "2d", "1/3", "2/3", 0.4969], ["O", "6g", 0.0994, 0.2225, 0.2365], ["O", "6g", 0.1095, 0.5791, 0.265], ["O", "6g", 0.2181, 0.4402, 0.7293]], "relaxed_in": "r²SCAN", "starting_structure": "a calculated one from the Alexandria database"}, "ground_state": {"method": "r²SCAN", "program": "our DFT code", "energy_above_hull_meV_per_atom": 70, "magnetic_order": "none"}, "notes_on_the_results": {"notes": ["The remaining notes are on the crystal's structure and ground state.", "By the formula's charges, its Bi has a partly filled s shell, so in the real crystal those ions may split into two valences and open a gap. In our tests BaBiO₃, SrBiO₃ and BiO₂ were metals with one Bi site, but had gaps in lower forms with two."]}, "run_times": {"this_property": ["Our DFT code, r²SCAN single point with Bader charges (27 atoms, 270 k-points): 21 s on 16 vCPUs (AMD EPYC)."]}}